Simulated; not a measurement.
{"formula": "Hf2AsP", "space_group": "P6_3/mmc", "property": "electric field gradients and quadrupole couplings", "method": {"name": "r²SCAN", "program": "dft", "known_error": "In our tests on 74 crystals, 83 quadrupole couplings of various elements lay typically 10% from the measured ones, and within 25% four times in five, though small ones can be far off."}, "notes": ["The gradients are for atoms at rest. Vzz is the tensor's principal value of largest size. A coupling is the size of eQVzz/h, for the isotope's tabulated quadrupole moment Q (Stone, IAEA, INDC(NDS)-0833, 2021).", "Spin–orbit coupling is left out, which can move the gradients at and beside Hf. In our tests it moved some heavy elements' by next to nothing, and Bi's in Bi₂Se₃ by over half."], "caution": "Some of these results are doubtful; see the notes after them.", "values": {"sites": {"Hf": {"Vzz_1e21_V_per_m2": -7.38, "asymmetry": 0.0, "isotope": "177Hf", "quadrupole_coupling_size_MHz": 602, "highest_NQR_line_MHz": 129}, "As": {"Vzz_1e21_V_per_m2": -0.31, "asymmetry": 0.0, "Vzz_axis": "along c", "isotope": "75As", "quadrupole_coupling_size_MHz": 2.32, "highest_NQR_line_MHz": 1.16}, "P": {"Vzz_1e21_V_per_m2": 0.75, "asymmetry": 0.0}}}, "structure": {"cell": {"a": 3.716, "c": 12.517}, "sites": [["Hf", "4f", "1/3", "2/3", 0.6118], ["As", "2c", "1/3", "2/3", 0.25], ["P", "2a", 0, 0, 0]], "relaxed_in": "r²SCAN", "starting_structure": "a calculated one from the Alexandria database"}, "ground_state": {"method": "r²SCAN", "program": "dft", "energy_above_hull_meV_per_atom": 0, "magnetic_order": "none"}, "notes_on_the_results": {"notes": ["By Löwdin's projections, As's p orbital along the axis of Vzz holds 1.31 electrons, and the two across it 1.28 each on average. These counts move charge from anions to cations, so they compare only between sites with like neighbours, and to about 0.03 electron. In our tests an imbalance of under 0.2 electron followed the gradient poorly.", "At Hf and P, a coarser mesh of k-points may change the gradient by up to a quarter, or by 0.04 × 10²¹ V/m² where it is small."]}, "run_times": {"this_property": ["r²SCAN single point with electric field gradients (8 atoms, 3,388 k-points): 14 s on 16 vCPUs (AMD EPYC).", "r²SCAN single point with electric field gradients (8 atoms, 1,445 k-points): 23 s on 4 vCPUs (AMD EPYC).", "r²SCAN single point (8 atoms, 676 k-points): 22 s on 4 vCPUs (AMD EPYC).", "Together these used 6.7 vCPU-minutes."]}}